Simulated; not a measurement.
{"formula": "LaB2C2", "space_group": "P4/mbm", "property": "surface energy and work function", "of": {"face": "(1 0 0)", "termination": "half a plane of La, with B at 0.74 Å beneath it as cut"}, "method": {"name": "r²SCAN on a slab", "program": "dft", "known_error": "In our r²SCAN tests, work functions were 0.2 eV too low on average and up to 0.7 (37 faces of 16 crystals), and five elements' mean surface energies within 21% of measurement; compounds' are untested."}, "notes": ["Those differ slightly, which adds to the error of any difference between the runs, and can by itself fail a check.", "The surface stress is rough: in our test on one face of a metal, it went from 0.8 to 1.9 N/m with the mesh and the thickness.", "The cut leaves half of one plane on each side, and a face that ends in a whole plane can have very different values.", "The cut breaks 18.6 La–B (2.89 Å), 18.6 La–C (2.84 Å), 9.3 B–C (1.62 Å) and 4.6 B–B (2.10 Å) bonds per nm², for the two new faces together.", "The slab is bare and stoichiometric. A learned potential (PET-OMat) chose its cut and starting positions, from which r²SCAN relaxed it. A reconstruction may have been missed, and no other thickness was tried."], "values": {"surface_energy_J_per_m2": 1.91, "work_function_eV": 1.79, "tensile_surface_stress_averaged_over_directions_N_per_m": -0.4, "outer_atoms_move_out_from_slab_middle_A": {"La": -0.14}}, "structure": {"cell": {"a": 5.39, "c": 4}, "sites": [["La", "2a", 0, 0, 0], ["B", "4h", 0.1379, 0.6379, 0.5], ["C", "4h", 0.339, 0.839, 0.5]], "relaxed_in": "r²SCAN", "starting_structure": "a measured one from the Crystallography Open Database", "slab": {"atoms": 60, "thickness_A": 16.2, "surface_cell": {"a": 5.39, "b": 8.0, "gamma": 90.0}}}, "ground_state": {"method": "r²SCAN", "program": "dft", "energy_above_hull_meV_per_atom": 0, "magnetic_order": "none"}, "notes_on_the_results": {"notes": ["Another cut of this face gives 2.14 J/m², as the mean of its two sides."]}, "run_times": {"this_property": ["The learned potential PET-OMat, first guess at the structure, which DFT may not use (10 atoms): 8 s on 4 vCPUs (Intel Xeon).", "The learned potential PET-OMat, screening and relaxations of candidate slabs, 3 runs (at most 112 atoms): from 2.0 min (1 face) to 7.8 min (12 faces) on 16 vCPUs (AMD EPYC), summing to 12 min.", "r²SCAN relaxation in a fixed cell, 6 runs (cell with vacuum): from 17 s (30 atoms, 49 k-points, 5 steps) to 95 s (80 atoms, 21 k-points, 7 steps) on 16 vCPUs (AMD EPYC), summing to 5.7 min.", "r²SCAN single point, 10 runs: from 8 s (10 atoms, 2,057 k-points) to 1.8 min (80 atoms, 55 k-points, cell with vacuum) on 16 vCPUs (AMD EPYC), summing to 6.8 min.", "r²SCAN single point (30 atoms, 121 k-points, cell with vacuum): 40 s on 16 vCPUs (AMD EPYC).", "Together these used 6.8 vCPU-hours.", "These runs were for 6 cuts of its faces together."]}}